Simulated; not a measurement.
{"formula": "Ti3Pd4Al2", "space_group": "C2/m", "property": "electric field gradients and quadrupole couplings", "method": {"name": "r²SCAN", "program": "our DFT code", "known_error": "In our tests on 74 crystals, none a known magnet or with a U, 83 quadrupole couplings lay typically 10% from the measured ones, but small ones can be far off, and in four salts with nearly degenerate d orbitals Fe's Mössbauer splittings were mostly 1.6 to 3 times too large."}, "notes": ["The gradients are for atoms at rest. Vzz is the tensor's principal value of largest size. A coupling is the size of eQVzz/h, for the isotope's tabulated quadrupole moment Q (Stone, IAEA, INDC(NDS)-0833, 2021). A site's number counts its element's sites in the structure's order.", "The gradients are those of the magnetic state, whose order, uneven filling of the orbitals or slight distortion can give a site a gradient or an asymmetry that the structure's symmetry forbids. Where it makes a site's atoms differ, the largest is given. An NQR line leaves out the hyperfine field of that order, which would split it.", "The remaining notes are on the crystal's structure and ground state.", "r²SCAN can give a metal moments that are too large, or that the real one lacks, and can choose the wrong order."], "caution": "Some of these results are doubtful; see the notes after them.", "structure": {"cell": {"a": 7.873, "b": 4.232, "c": 8.234, "beta": 95.33}, "sites": [["Ti", "2a", 0, 0, 0], ["Ti", "4i", 0.3256, 0, 0.4322], ["Pd", "4i", 0.0057, 0, 0.6725], ["Pd", "4i", 0.337, 0, 0.0974], ["Al", "4i", 0.3366, 0, 0.7778]], "relaxed_in": "r²SCAN", "starting_structure": "a calculated one from the Alexandria database"}, "values": {"sites": {"Ti1": {"Vzz_1e21_V_per_m2": -1.9, "asymmetry": 0.42, "isotope": "49Ti", "quadrupole_coupling_size_MHz": 11.3, "highest_NQR_line_MHz": 2.38}, "Ti2": {"Vzz_1e21_V_per_m2": -1.35, "asymmetry": 0.8, "isotope": "49Ti", "quadrupole_coupling_size_MHz": 8.08, "highest_NQR_line_MHz": 1.61}, "Pd1": {"Vzz_1e21_V_per_m2": -2.04, "asymmetry": 0.92, "isotope": "105Pd", "quadrupole_coupling_size_MHz": 32.6, "highest_NQR_line_MHz": 8.74}, "Pd2": {"Vzz_1e21_V_per_m2": 1.93, "asymmetry": 0.81, "isotope": "105Pd", "quadrupole_coupling_size_MHz": 30.9, "highest_NQR_line_MHz": 8.42}, "Al": {"Vzz_1e21_V_per_m2": -1.35, "asymmetry": 0.01, "Vzz_axis": "at 26° to its shortest bond (to Pd)", "isotope": "27Al", "quadrupole_coupling_size_MHz": 4.79, "highest_NQR_line_MHz": 1.44}}}, "ground_state": {"method": "r²SCAN", "program": "our DFT code", "energy_above_hull_meV_per_atom": 10, "magnetic_order": "antiferromagnetic"}, "notes_on_the_results": {"notes": ["By Löwdin's projections, Al's p orbital along the axis of Vzz holds 0.94 electrons, and the two across it 0.87 each on average. These counts move charge from anions to cations, so they compare only between sites with like neighbours, and to about 0.03 electron. In our tests an imbalance of under 0.2 electron followed the gradient poorly.", "The gradient at Pd1 and Pd2 is what is left of large parts that cancel. In our repeats of gradients over 0.3 × 10²¹ V/m² that passed our other checks, our DFT code's and VASP's sizes differed by over a quarter at 3 of 36 sites of Pd and 12 of 55 of Pt.", "At Ti1, Ti2, Pd1 and Pd2, a coarser mesh of k-points may change the gradient by up to a quarter, or by 0.04 × 10²¹ V/m² where it is small.", "Where the asymmetry is near 1, Vzz's sign and axis say little.", "The remaining notes are on the crystal's structure and ground state.", "Against the structure on which the magnetic orders were first compared, the lowest one's relaxation strains the crystal by up to 5.3% and shifts atoms by up to 0.05 Å."]}, "run_times": {"this_property": ["Our DFT code, r²SCAN single point with electric field gradients, 2 runs (18 atoms, spin-polarised): 91 s (336 k-points) and 2.9 min (704 k-points) on 16 vCPUs (AMD EPYC).", "Our DFT code, r²SCAN single point (18 atoms, 384 k-points, spin-polarised): 2.4 min on 16 vCPUs (AMD EPYC).", "Together these used 1.8 vCPU-hours."]}}